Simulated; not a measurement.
{"formula": "Mg2BrCl3", "space_group": "R-3m", "property": "point defect", "of": {"defect": "Pm on Mg's site", "site": ["Mg", "3a", 0, 0, 0]}, "method": {"name": "HSE06 supercell at one k-point, with the atoms held where r²SCAN+rVV10 left them after a search in PBEsol, and corrected for its size, with the 4f electrons of Pm held in the core, as many as Pm³⁺ has", "program": "VASP 6.6.1, with our DFT code for the band gap and the permittivities, and pydefect 0.10.1 for the correction", "known_error": "This sort of defect wasn't checked systematically, but donors' levels deeper than 0.1 eV were 0.3 eV from measured ones on average, and anion vacancies' 0.5 eV; any level at which the 4f shell of Pm gains or loses an electron is missing, and so is any charge that needs one."}, "notes": ["Charges from +1 to −3 were calculated, in a supercell of 48 atoms whose images lie 10.4 Å apart. There, at one mean-value k-point, away from Γ, VASP relaxed 24 defect structures with PBEsol, and then, with r²SCAN+rVV10, the best at each charge that the defect held. A relaxation stops, often at its first step in the second functional, once it is predicted to gain under 4 meV more in the first or 8 meV in the second, and that gain is counted. One that runs out of steps may have up to 50 meV left. The size correction (after Kumagai and Oba) uses a static permittivity of 3.5 to 6.3 by axis. Of two sites it is on the one that is lowest at a charge of +1, by 0.13 eV in PBEsol. Its other charges were started only there, and on another site its levels may differ.", "Each charge's spin was chosen at a k-point that splits degenerate levels, and in PBEsol unless another came close there, so a higher one may be the true one. Only the nearest neighbours are listed, so longer bonds may be left out.", "The remaining notes are on the crystal's structure and ground state.", "The gap of a halide in r²SCAN+rVV10 is typically 25 to 35% too narrow, by our tests."], "caution": "Some of these results are doubtful; see the notes after them.", "structure": {"cell": {"a": 7.346, "c": 18.01}, "sites": [["Mg", "3a", 0, 0, 0], ["Mg", "9e", 0.5, 0, 0], ["Br", "6c", 0, 0, 0.2459], ["Cl", "18h", 0.1657, 0.8343, 0.5921]], "relaxed_in": "r²SCAN+rVV10", "starting_structure": "a calculated one from the Alexandria database"}, "values": {"host_band_gap_eV": 6.52, "stable_charges": [1, 0, -1, -2], "transition_levels": [{"charges": "+1/0", "above_valence_band_eV": 4.88, "below_conduction_band_eV": 1.64}, {"charges": "0/-1", "above_valence_band_eV": 6.25, "below_conduction_band_eV": 0.27}, {"charges": "-1/-2", "above_valence_band_eV": 6.48, "below_conduction_band_eV": 0.04}]}, "ground_state": {"method": "r²SCAN+rVV10", "program": "our DFT code", "energy_above_hull_meV_per_atom": 5, "magnetic_order": "none"}, "notes_on_the_results": {"notes": ["VASP then ran HSE06 on four of the defect's structures and on the perfect cell, with the atoms held. Those are the states that were stable in r²SCAN or might become so, and the hybrid hasn't tested any other charge. The valence-band top is the perfect cell's highest level, moved by r²SCAN's step from its k-point to the true top, and the gap of 6.5 eV is HSE06's by our DFT code.", "As the Fermi level rises through the gap, the defect's charge goes from +1 to 0, then −1, then −2. (+1/0) lies 4.88 eV above the valence-band top and 1.64 eV below the conduction-band bottom. (0/−1) lies 6.25 eV above the valence-band top and 0.27 eV below the conduction-band bottom. (−1/−2) lies 6.48 eV above the valence-band top and 0.04 eV below the conduction-band bottom.", "Counting from the valence-band top, the study from r²SCAN+rVV10's energies, in the same gap, has (+1/0) at 5.00 eV; (0/−1) at 6.20 eV.", "At a charge of +1, it has 6 Cl at 2.68 to 2.81 Å, where Mg had 6 Cl at 2.52 Å, and lies 0.7 Å off the site. At a charge of 0, with one unpaired electron and 98% of the atoms' spin on one Pm, it has 6 Cl at 2.78 Å, where Mg had 6 Cl at 2.52 Å. At a charge of −1, with two unpaired electrons and 80% of the atoms' spin on one Pm, it has 6 Cl at 2.81 to 2.92 Å and 1 Mg at 3.14 Å, where Mg had 6 Cl at 2.52 Å, and lies 0.3 Å off the site. At a charge of −2, with one unpaired electron and 96% of the atoms' spin on one Pm, it has 6 Cl at 2.78 to 2.89 Å and 1 Br at 2.85 Å, where Mg had 6 Cl at 2.52 Å, and lies 0.5 Å off the site, and one Br atom has moved 1.1 Å towards the defect's site.", "The 4f electrons of Pm are held in the core, so any band edge, level or trapping that they would bring is left out. That near the conduction-band bottom, and at so high a charge, (−1/−2) may not lie in the gap at all, given the error of the correction for the cell's size.", "In r²SCAN another spin lay about as low at a charge of −1. The hybrid wasn't run with that spin, so such a charge may be more stable than it seems here.", "The charge −1 is stable by only 0.12 eV, which is within this method's error, so it may not be stable at all. HSE06 often makes so wide a gap too narrow, by a few tenths of an eV or, in the widest, by over 2 eV, so levels may lie further from one edge or both than is given, and one just inside the true gap may be missed."]}, "run_times": {"this_property": ["Our DFT code, r²SCAN single point, 2 runs (12 atoms): 6 s (3×3×3 k-mesh) and 7 s (5×5×5 k-mesh) on 4 vCPUs.", "Our DFT code, r²SCAN single point with band energies, 3 runs (12 atoms): from 6 s (3×3×3 k-mesh, bands at 3 k-points) to 8 s (4×4×4 k-mesh, bands at 4 k-points) on 4 vCPUs, summing to 22 s.", "Our DFT code, HSE06 single point (12 atoms, 25 k-points): 17 s on 16 vCPUs (Intel Xeon).", "Our DFT code, r²SCAN DFPT Γ-point phonons, permittivity and Born charges with their ground state (12 atoms, 3×3×3 k-mesh, further k-points of its own for the field's response): 21 s on 16 vCPUs (Intel Xeon).", "pydefect, finite-size charge corrections, 28 runs: 2 to 3 s each on 4 vCPUs, summing to 59 s.", "Its runs, timed or not, include those on the perfect crystal, and the semilocal search for the defect's structures."]}}